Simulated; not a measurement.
{"formula": "Ba2Au3Sn4Sb", "space_group": "P-4m2", "property": "relaxed structure and formation energy", "method": {"name": "r²SCAN", "program": "dft", "known_error": "On alloys and other crystals with few anions or none in our tests, it missed measured formation enthalpies by 0.05 eV per atom and volumes by 1.5% on average. Its competing phases and elements may have used any of our builds. Put on one zero, their energies agreed within 0.13 meV per atom in nine of ten, but about one magnetic run in fifty ended in another state."}, "notes": ["A learned potential took the relaxation's first steps, and DFT finished it. No distortion of lower symmetry was looked for, except any that an order of spins or orbitals brings, so the crystal may be unstable against one.", "The values with spin–orbit coupling rest on a further run, with no atom moved. All the others leave it out.", "The hull is built from a list of measured and predicted phases of these elements, in the same method. Most of those were relaxed by a learned potential and then loosely by DFT, which in a few left the potential's cell as it was.", "In our tests the cohesive energies of 22 transition metals missed by 0.4 eV per atom on average, and a compound carries its elements' errors in proportion.", "The states at the Fermi level are averaged over about 0.1 eV.", "A label such as Au1 counts that element's sites, in the structure's order.", "The formation energy is relative to bcc Ba, fcc Au, grey Sn and rhombohedral Sb.", "Our list of phases has no other structure of this formula, so none was compared.", "r²SCAN puts grey tin, the reference for Sn, about 0.1 eV per atom too far below white tin, the metal (against the real difference in Mehl et al., arXiv:2010.07168). So a metal's formation energy can be about 0.1 eV too high for each Sn atom, as our fit to measured intermetallics also finds, with a wide scatter. That changes its energy above the hull only where elemental Sn is a competing phase."], "structure": {"cell": {"a": 4.996, "c": 11.101}, "sites": [["Ba", "2g", 0, 0.5, 0.2514], ["Au", "1a", 0, 0, 0], ["Au", "2g", 0, 0.5, 0.6185], ["Sn", "1c", 0.5, 0.5, 0.5], ["Sn", "1d", 0, 0, 0.5], ["Sn", "2g", 0, 0.5, 0.8633], ["Sb", "1b", 0.5, 0.5, 0]], "relaxed_in": "r²SCAN", "before_relaxation": {"source": "a calculated one from the Alexandria database", "space_group": "P-4m2", "cell": {"a": 5.036, "c": 11.23}, "sites": [["Ba", "2g", 0, 0.5, 0.25], ["Au", "1a", 0, 0, 0], ["Au", "2g", 0, 0.5, 0.6194], ["Sn", "1c", 0.5, 0.5, 0.5], ["Sn", "1d", 0, 0, 0.5], ["Sn", "2g", 0, 0.5, 0.8633], ["Sb", "1b", 0.5, 0.5, 0]]}}, "values": {"formation_energy_eV_per_atom": -0.569, "energy_above_hull_meV_per_atom": 75, "cohesive_energy_eV_per_atom": 3.56, "band_gap_eV": 0.0, "states_at_fermi_level_per_eV_per_atom": 0.33, "unenhanced_sommerfeld_coefficient_mJ_per_K2_per_mol_of_atoms": 0.78, "density_g_per_cm3": 8.76, "volume_Å3_per_atom": 27.71, "magnetic_order": "none", "formation_energy_with_spin_orbit_eV_per_atom": -0.577, "band_gap_with_spin_orbit_eV": 0.0, "states_at_fermi_level_with_spin_orbit_per_eV_per_atom": 0.34, "dimensions_of_bonding": 3, "is_polar": false, "nearest_neighbours_Å": {"Au–Sn": 2.72, "Sn–Sb": 2.92, "Ba–Sn": 3.72}, "neighbours": {"Ba": "8 Sn (4 at 3.72 and 4 at 3.76 Å), 6 Au (2 at 3.75 and 4 at 3.82 Å) and 2 Sb at 3.75 Å [1 more Sn at 4.31 Å]", "Au1": "4 Sn at 2.92 Å, 4 Sb at 3.53 Å and 4 Ba at 3.75 Å", "Au2": "5 Sn (1 at 2.72 and 4 at 2.82 Å) and 4 Ba at 3.82 Å", "Sn1 and Sn2": "4 Au at 2.82 Å, 4 Sn at 3.53 Å and 4 Ba at 3.72 Å", "Sn3": "3 Au (1 at 2.72 and 2 at 2.92 Å), 2 Sb at 2.92 Å and 4 Ba at 3.76 Å [1 more Ba at 4.31 Å]", "Sb": "4 Sn at 2.92 Å, 4 Au at 3.53 Å and 4 Ba at 3.75 Å"}, "lowest_mixture_of_other_formulas": [{"formula": "BaAu2Sn2", "space_group": "P4/nmm", "share_of_atoms": 0.5, "formation_energy_eV_per_atom": -0.641}, {"formula": "BaAuSb", "space_group": "P6_3/mmc", "share_of_atoms": 0.3, "formation_energy_eV_per_atom": -1.077, "structure_is_from": "the Materials Project"}, {"formula": "Sn", "share_of_atoms": 0.2}], "energy_above_that_mixture_meV_per_atom": 75}, "notes_on_the_results": {"notes": ["No lower state came from starting with parallel spins."]}, "run_times": {"relaxation_and_ground_state": ["The learned potential PET-MAD, first guess at the structure, which DFT may not use (10 atoms): 10 s on 4 vCPUs (AMD EPYC).", "r²SCAN single point, 5 runs (10 atoms): from 16 s (128 k-points, light settings) to 33 s (294 k-points) on 4 vCPUs (Intel Xeon), summing to 2.1 min.", "r²SCAN relaxation (10 atoms, 144 k-points, 5 steps): 18 s on 16 vCPUs (Intel Xeon).", "r²SCAN single point with band energies (10 atoms, 192 k-points, bands at 102 k-points): 21 s on 16 vCPUs (Intel Xeon).", "r²SCAN single point with density of states (10 atoms, 64 k-points, 512-point k-mesh for the density of states): 40 s on 4 vCPUs (Intel Xeon).", "r²SCAN+SOC single point with density of states (10 atoms, 64 k-points, 512-point k-mesh for the density of states): 49 s on 16 vCPUs (Intel Xeon).", "Together these used 35 vCPU-minutes."]}}